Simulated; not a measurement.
{"formula": "Ca2FeAuN", "space_group": "P4/mmm", "property": "plasma frequency and Fermi velocity", "method": {"name": "r²SCAN", "program": "The DFT code and BoltzTraP2 26.3.1", "known_error": "In our tests on 28 metals, its plasma frequencies missed the measured ones by 13% in the median and were mostly too high, most of all in the magnets Fe and FeSn, at 1.7 and 2.6 times the measured."}, "notes": ["BoltzTraP2 interpolated the bands from 1800 irreducible k-points. The sums over the Fermi surface are at 300 K, without spin–orbit coupling. The plasma frequency is Drude's, unscreened. All electrons are taken to have one mean free path λ, which isn't calculated. Correlations that make electrons heavier are left out.", "These are the figures of the magnetic order that is given, and can change much with that order.", "The remaining notes are on the crystal's structure and ground state.", "r²SCAN can give a metal moments that are too large, or that the real one lacks, and can choose the wrong order.", "r²SCAN puts the magnetic metals Cr, Fe and Co too low in energy beside many of their compounds, so this crystal's energy above the hull may be too high."], "values": {"plasma_frequency_eV": 3.25, "rms_fermi_velocity_1e5_m_per_s": 3.01, "resistivity_times_mean_free_path_1e-16_ohm_m2": 16.6, "lowest_plasma_frequency_eV": 2.79, "highest_plasma_frequency_eV": 4.01, "resistivity_times_mean_free_path_along_best_axis_1e-16_ohm_m2": 14.6, "resistivity_times_mean_free_path_along_worst_axis_1e-16_ohm_m2": 17.9}, "structure": {"cell": {"a": 5.023, "c": 3.654}, "sites": [["Ca", "2e", 0, 0.5, 0.5], ["Fe", "1a", 0, 0, 0], ["Au", "1c", 0.5, 0.5, 0], ["N", "1b", 0, 0, 0.5]], "relaxed_in": "r²SCAN", "starting_structure": "a calculated one from the Alexandria database"}, "ground_state": {"method": "r²SCAN", "program": "dft", "energy_above_hull_meV_per_atom": 52, "magnetic_order": "antiferromagnetic"}, "notes_on_the_results": {"notes": ["The plasma frequency is 2.79 eV in the ab plane and 4.01 along c, with a root mean square of 3.25. On their own k-mesh, these sums have 0.82 states per eV and atom at the Fermi level.", "The resistivity times λ is 17.9 × 10⁻¹⁶ Ω m² in the ab plane and 14.6 along c, with a harmonic mean of 16.6."]}, "run_times": {"this_property": ["r²SCAN single point with band energies, 11 runs (10 atoms, 8×8×8 k-mesh, spin-polarised): from 14 s (bands at 126 k-points) to 83 s (bands at 320 k-points) on 16 vCPUs, summing to 5.2 min.", "BoltzTraP2, band interpolation and Boltzmann transport, 5 runs (10 atoms, 10 bands): from 11 s (59 irreducible k-points) to 42 s (1,800 irreducible k-points) on 4 vCPUs (Intel Xeon), summing to 92 s.", "Together these used 89 vCPU-minutes."]}}